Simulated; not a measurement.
{"formula": "Ba3Pd2In", "space_group": "P2_1/c", "property": "relaxed structure and formation energy", "method": {"name": "r²SCAN", "program": "dft", "known_error": "On alloys and other crystals with few anions or none in our tests, it missed measured formation enthalpies by 0.05 eV per atom and volumes by 1.5% on average. Its competing phases and elements may have used any of our builds. Put on one zero, their energies agreed within 0.13 meV per atom in nine of ten, but about one magnetic run in fifty ended in another state."}, "notes": ["The hull is built from a list of measured and predicted phases of these elements, in the same method. Most of those were relaxed by a learned potential and then loosely by DFT, which in a few left the potential's cell as it was.", "In our tests the cohesive energies of 22 transition metals missed by 0.4 eV per atom on average, and a compound carries its elements' errors in proportion.", "The states at the Fermi level are averaged over about 0.1 eV.", "A label such as Ba1 counts that element's sites, in the structure's order.", "The formation energy is relative to bcc Ba, fcc Pd (ferromagnetic in r²SCAN, unlike the real metal; the moments lower that metal by about 10 meV per Pd atom) and tetragonal In.", "Our list of phases has no other structure of this formula, so none was compared."], "caution": "Some of these results are doubtful; see the notes after them.", "values": {"formation_energy_eV_per_atom": -0.544, "energy_above_hull_meV_per_atom": 42, "cohesive_energy_eV_per_atom": 3.33, "band_gap_eV": 0.0, "states_at_fermi_level_per_eV_per_atom": 0.73, "unenhanced_sommerfeld_coefficient_mJ_per_K2_per_mol_of_atoms": 1.71, "density_g_per_cm3": 5.77, "volume_Å3_per_atom": 35.45, "magnetic_order": "none", "dimensions_of_bonding": 3, "is_polar": false, "nearest_neighbours_Å": {"Pd–In": 2.72, "Ba–Pd": 3.07}, "neighbours": {"Ba1": "4 Pd (2 at 3.28, 1 at 3.29 and 1 at 3.87 Å), 2 In at 3.65 and 3.81 Å and 7 Ba at 4.02 to 4.45 Å [1 more In at 4.33 Å]", "Ba2": "3 Pd (1 at 3.08, 1 at 3.30 and 1 at 3.38 Å), 2 In at 3.66 and 3.85 Å and 4 Ba at 4.01 to 4.23 Å", "Ba3": "4 Pd at 3.07 to 3.40 Å, 1 In at 3.53 Å and 1 Ba at 3.73 Å", "Pd1": "1 In at 2.72 Å and 6 Ba (5 at 3.10 to 3.38 and 1 at 3.87 Å)", "Pd2": "2 In at 2.74 and 2.75 Å (146° apart) and 5 Ba at 3.07 to 3.40 Å", "In": "3 Pd (1 at 2.72, 1 at 2.74 and 1 at 2.75 Å) and 5 Ba at 3.53 to 3.85 Å"}, "lowest_mixture_of_other_formulas": [{"formula": "BaPd", "space_group": "P6_3/mmc", "share_of_atoms": 0.667, "formation_energy_eV_per_atom": -0.589, "structure_is_from": "the Materials Project"}, {"formula": "BaIn", "space_group": "Cmcm", "share_of_atoms": 0.333, "formation_energy_eV_per_atom": -0.579, "structure_is_from": "the Materials Project"}], "energy_above_that_mixture_meV_per_atom": 42}, "structure": {"cell": {"a": 10.1, "b": 8.725, "c": 13.127, "beta": 132.65}, "sites": [["Ba", "4e", 0.2044, 0.1676, 0.15], ["Ba", "4e", 0.2488, 0.5125, 0.9716], ["Ba", "4e", 0.2549, 0.525, 0.3988], ["Pd", "4e", -0.0338, 0.2089, 0.8172], ["Pd", "4e", 0.467, 0.471, 0.2831], ["In", "4e", 0.3449, 0.7327, 0.7368]], "relaxed_in": "r²SCAN", "before_relaxation": {"source": "a calculated one from the Alexandria database", "space_group": "P2_1/c", "cell": {"a": 9.026, "b": 9.555, "c": 11.972, "beta": 123.08}, "sites": [["Ba", "4e", 0.2203, 0.2334, 0.1464], ["Ba", "4e", 0.245, 0.5327, 0.9237], ["Ba", "4e", 0.2514, 0.5324, 0.4056], ["Pd", "4e", 0.0074, 0.2459, 0.8153], ["Pd", "4e", 0.485, 0.5019, 0.2525], ["In", "4e", 0.3068, 0.7368, 0.6919]]}}, "notes_on_the_results": {"notes": ["DFT reaches this structure both by itself and after a learned potential has taken the relaxation's first steps. No distortion of lower symmetry was looked for, except any that an order of spins or orbitals brings, so the crystal may be unstable against one.", "The crystal's relaxation moved far from the starting structure.", "No lower state came from starting with parallel spins."]}, "run_times": {"relaxation_and_ground_state": ["The learned potential PET-MAD, first guess at the structure, which DFT may not use (24 atoms): 16 s on 4 vCPUs (Intel Xeon).", "r²SCAN single point, 5 runs (24 atoms): from 11 s (36 k-points, light settings) to 78 s (18 k-points, spin-polarised) on 16 vCPUs (Intel Xeon), summing to 3.4 min.", "r²SCAN relaxation, 5 runs (24 atoms): from 18 s (3×3×3 k-mesh, 2 steps) to 84 s (54 k-points, 7 steps) on 16 vCPUs (Intel Xeon), summing to 4.5 min.", "r²SCAN single point with band energies (24 atoms, 54 k-points, bands at 114 k-points): 2.4 min on 16 vCPUs (Intel Xeon).", "Together these used 2.8 vCPU-hours."]}}